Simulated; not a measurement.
{"formula": "EuZnSb2", "space_group": "P4/nmm", "property": "Bader charges", "method": {"name": "r²SCAN+rVV10, with Bader's analysis of the density", "program": "our DFT code", "known_error": "In our tests on over 100 crystals, our DFT code's and VASP's mean charges of an element differed by 0.01 e in the median, and by about 0.3 e at most, in perchlorates, where our DFT code's match a calculation with all the electrons."}, "notes": ["Sites are numbered by element in the order of the structure's list, and are given only where an element's atoms differ by 0.05 e or more.", "A Bader charge is not an oxidation state: in a salt it's usually smaller, and in an alloy it also counts how the atoms share the space.", "Our own script averages the atoms' charges, and gives any maximum of the density on a bond between two like atoms of a non-metal or metalloid to those atoms.", "Electrons between the atoms, as in an electride, count as an atom's unless the density has a maximum there.", "The values leave out spin–orbit coupling.", "The remaining notes are on the crystal's structure and ground state.", "r²SCAN can make the volume of a compound of divalent Eu 5% too small."], "caution": "The crystal's structure or ground state is in some doubt; see the notes after the results.", "structure": {"origin_choice": 2, "cell": {"a": 4.365, "c": 10.754}, "sites": [["Eu", "2c", 0.25, 0.25, 0.2661], ["Zn", "2a", 0.75, 0.25, 0], ["Sb", "2b", 0.75, 0.25, 0.5], ["Sb", "2c", 0.25, 0.25, 0.8443]], "relaxed_in": "r²SCAN+rVV10", "starting_structure": "a calculated one from the Alexandria database"}, "values": {"mean_charges_e": {"Eu": 1.31, "Zn": 0.23, "Sb": -0.77}, "charges_of_unlike_sites_e": {"Sb1": -0.59, "Sb2": -0.95}, "mean_basin_volumes_Å3": {"Eu": 20.7, "Zn": 16.4, "Sb": 32.7}}, "ground_state": {"method": "r²SCAN+rVV10", "program": "our DFT code", "energy_above_hull_meV_per_atom": 0, "magnetic_order": "antiferromagnetic"}, "notes_on_the_results": {"notes": ["The remaining notes are on the crystal's structure and ground state.", "r²SCAN puts europium's filled 4f states too high, which often closes a gap. In that functional the crystal's electrons nearly fill whole bands, so the real one may well be a semiconductor.", "Spin–orbit coupling takes the ground state's density of states at the Fermi level from 0.34 to 0.43 per eV per atom.", "r²SCAN+rVV10 can choose the wrong magnetic order in a metal."]}, "run_times": {"this_property": ["Our DFT code, r²SCAN+rVV10 single point with Bader charges (16 atoms, 256 k-points, spin-polarised): 31 s on 16 vCPUs (AMD EPYC)."]}}